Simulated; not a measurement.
{"formula": "Cs2SrPbSb2", "space_group": "Ibam", "property": "Mössbauer parameters", "of": {"nucleus": "121Sb"}, "method": {"name": "r²SCAN+rVV10", "program": "dft", "known_error": "In our tests its isomer shifts missed 16 measured ones by 0.5 mm/s on average, and its quadrupole couplings missed 83 measured ones of various elements, three of them Sb's, by 10% in the median."}, "notes": ["The parameters are for atoms at rest. Velocities are for the γ ray of 37.13 keV. The coupling is eQVzz, for the ground level's tabulated quadrupole moment Q of −543 mb (Stone, IAEA, INDC(NDS)-0833, 2021).", "The isomer shift is against InSb, from the density at the nucleus by a straight line that is fitted to the measured shifts of 16 sites. In our tests that line put InSb itself at +0.47 mm/s, and not at zero. How well it ranks similar crystals hasn't been tested.", "Spin–orbit coupling is left out, which can move the gradients at and beside Pb and Sb. In our tests it moved some heavy elements' by next to nothing, and Bi's in Bi₂Se₃ by over half.", "Where the asymmetry is near 1, the signs and Vzz's axis say little.", "The remaining notes are on the crystal's structure and ground state.", "Without spin–orbit coupling, a narrow gap in r²SCAN+rVV10 of a compound of Sb, Te, Hg or Tl can be too wide as well as too narrow.", "With spin–orbit coupling a gap in r²SCAN+rVV10 is usually too narrow, so it needn't be nearer the real one than the gap without."], "structure": {"cell": {"a": 7.695, "b": 17.694, "c": 7.882}, "sites": [["Cs", "8j", 0.2298, 0.32, 0], ["Sr", "4a", 0, 0, 0.25], ["Pb", "4b", 0.5, 0, 0.25], ["Sb", "8j", 0.2454, 0.6002, 0]], "relaxed_in": "r²SCAN+rVV10", "starting_structure": "a calculated one from the Alexandria database"}, "values": {"sites": {"Sb": {"isomer_shift_mm_per_s": 0.21, "quadrupole_coupling_mm_per_s": 7.8, "Vzz_1e21_V_per_m2": 17.8, "asymmetry": 0.97}}}, "ground_state": {"method": "r²SCAN+rVV10", "program": "dft", "energy_above_hull_meV_per_atom": 42, "magnetic_order": "none"}, "notes_on_the_results": {"notes": ["At Sb the asymmetry is so near 1 that the quadrupole coupling and Vzz have no sign.", "By Löwdin's projections, Sb's valence shell holds 1.60 s and 3.81 p electrons, of which the p orbital along the axis of Vzz holds 1.41 electrons, and the two across it 1.20 each on average. These counts move charge from anions to cations, so they compare only between sites with like neighbours, and to about 0.03 electron. In our tests such counts followed large changes of a gradient, but not always those of about 10%. In a few test crystals an s electron was worth about −19 mm/s of shift, and a p electron +1."]}, "run_times": {"this_property": ["r²SCAN+rVV10 single point with electric field gradients (12 atoms, 75 k-points): 47 s on 4 vCPUs (Intel Xeon).", "r²SCAN+rVV10 single point (12 atoms, 75 k-points): 58 s on 4 vCPUs (Intel Xeon).", "Together these used 7.0 vCPU-minutes."]}}